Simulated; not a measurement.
{"formula": "Ca4InGa3", "space_group": "Pmm2", "property": "electric field gradients and quadrupole couplings", "method": {"name": "r²SCAN", "program": "dft", "known_error": "In our tests on 74 crystals, 83 quadrupole couplings of various elements lay typically 10% from the measured ones, and within 25% four times in five, though small ones can be far off."}, "notes": ["The gradients are for atoms at rest. Vzz is the tensor's principal value of largest size. A coupling is the size of eQVzz/h, for the isotope's tabulated quadrupole moment Q (Stone, IAEA, INDC(NDS)-0833, 2021). A site's number counts its element's sites in the structure's order.", "Spin–orbit coupling is left out, which can move the gradients at and beside In. In our tests it moved some heavy elements' by next to nothing, and Bi's in Bi₂Se₃ by over half."], "caution": "Some of these results are doubtful; see the notes after them.", "values": {"sites": {"Ca1": {"Vzz_1e21_V_per_m2": 0.95, "asymmetry": 0.3, "isotope": "43Ca", "quadrupole_coupling_size_MHz": 0.942, "highest_NQR_line_MHz": 0.2}, "Ca2": {"Vzz_1e21_V_per_m2": 1.02, "asymmetry": 0.48, "isotope": "43Ca", "quadrupole_coupling_size_MHz": 1.01, "highest_NQR_line_MHz": 0.211}, "Ca3": {"Vzz_1e21_V_per_m2": 1.01, "asymmetry": 0.42, "isotope": "43Ca", "quadrupole_coupling_size_MHz": 0.994, "highest_NQR_line_MHz": 0.209}, "Ca4": {"Vzz_1e21_V_per_m2": 0.88, "asymmetry": 0.01, "isotope": "43Ca", "quadrupole_coupling_size_MHz": 0.871, "highest_NQR_line_MHz": 0.187}, "In": {"Vzz_1e21_V_per_m2": 12.9, "asymmetry": 0.08, "isotope": "115In", "quadrupole_coupling_size_MHz": 241, "highest_NQR_line_MHz": 40.1}, "Ga1": {"Vzz_1e21_V_per_m2": 7.4, "asymmetry": 0.01, "Vzz_axis": "along a", "isotope": "69Ga", "quadrupole_coupling_size_MHz": 30.6, "highest_NQR_line_MHz": 15.3}, "Ga2": {"Vzz_1e21_V_per_m2": 5.63, "asymmetry": 0.32, "Vzz_axis": "along a", "isotope": "69Ga", "quadrupole_coupling_size_MHz": 23.3, "highest_NQR_line_MHz": 11.8}, "Ga3": {"Vzz_1e21_V_per_m2": 5.6, "asymmetry": 0.26, "Vzz_axis": "along a", "isotope": "69Ga", "quadrupole_coupling_size_MHz": 23.1, "highest_NQR_line_MHz": 11.7}}}, "structure": {"cell": {"a": 4.118, "b": 4.488, "c": 11.626}, "sites": [["Ca", "1a", 0, 0, 0], ["Ca", "1b", 0, 0.5, 0.2817], ["Ca", "1c", 0.5, 0, 0.4859], ["Ca", "1d", 0.5, 0.5, 0.7903], ["In", "1a", 0, 0, 0.7069], ["Ga", "1b", 0, 0.5, 0.5632], ["Ga", "1c", 0.5, 0, 0.2067], ["Ga", "1d", 0.5, 0.5, 0.073]], "relaxed_in": "r²SCAN", "starting_structure": "a calculated one from the Alexandria database"}, "ground_state": {"method": "r²SCAN", "program": "dft", "energy_above_hull_meV_per_atom": 18, "magnetic_order": "none"}, "notes_on_the_results": {"notes": ["By Löwdin's projections, Ga1's p orbital along the axis of Vzz holds 0.77 electrons, and the two across it 0.88 each on average; Ga2's p orbital along the axis of Vzz holds 0.80 electrons, and the two across it 0.86 each on average; Ga3's p orbital along the axis of Vzz holds 0.80 electrons, and the two across it 0.86 each on average. These counts move charge from anions to cations, so they compare only between sites with like neighbours, and to about 0.03 electron. In our tests an imbalance of under 0.2 electron followed the gradient poorly.", "At Ca1, Ca2, Ca3, Ca4 and In, a coarser mesh of k-points may change the gradient by up to a quarter, or by 0.04 × 10²¹ V/m² where it is small."]}, "run_times": {"this_property": ["r²SCAN single point with electric field gradients, 2 runs (8 atoms): 14 s (880 k-points) and 36 s (1,820 k-points) on 16 vCPUs (AMD EPYC).", "r²SCAN single point (8 atoms, 432 k-points): 56 s on 4 vCPUs (AMD EPYC).", "Together these used 17 vCPU-minutes."]}}